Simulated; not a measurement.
{"material": "amorphous W₇₆Zr₂₄", "nominal_atomic_percent": {"W": 76.0, "Zr": 24.0}, "how_its_cells_were_made": "The learned potential PET-MAD-S 1.6 cooled 6 melts of about 100 atoms (starting temperature 2800 to 3300 K) at 24 to 230 K/ps, with its pressure corrected to DFT's, to 45% of their starting temperature, and then to 300 K in a few ps. VASP, in r²SCAN at one k-point, without spin, then relaxed each glass's atoms and volume at 0 K. So fast a quench leaves more disorder than a real glass has, and the composition may really crystallise or unmix.", "cell": "Number 5 of 6. One cell's values scatter about the glass's.", "atoms_in_the_cell": {"W": 76, "Zr": 24}, "structure": {"method": "A learned potential's quench, relaxed in r²SCAN by VASP.", "cubic_cell_side_angstrom": 12.143, "positions_angstrom": {"W": [[5.32, 5.58, 0.97], [2.24, 6.85, 5.28], [4.32, 6.54, 10.49], [9.97, 8.44, 6.13], [4.95, 8.23, 0.86], [4.2, 10.64, 1.0], [0.45, 8.88, 4.86], [11.05, 3.54, 6.33], [10.33, 4.61, 11.65], [11.16, 3.54, 3.85], [11.93, 6.74, 12.04], [7.89, 5.18, 0.3], [10.25, 5.98, 7.25], [11.81, 6.22, 4.83], [10.74, 3.65, 9.02], [4.08, 11.78, 3.43], [11.09, 6.36, 9.6], [1.42, 9.14, 0.17], [7.22, 9.46, 6.47], [7.17, 10.93, 8.74], [4.48, 11.32, 8.92], [1.41, 2.93, 7.68], [0.34, 1.71, 9.86], [1.29, 1.93, 0.25], [10.69, 8.84, 0.92], [8.43, 5.44, 9.54], [8.17, 10.44, 4.33], [3.58, 4.7, 6.29], [6.38, 9.62, 11.06], [11.39, 8.97, 10.13], [11.92, 11.21, 0.07], [3.11, 7.11, 7.9], [7.81, 0.96, 0.24], [9.87, 1.23, 4.44], [1.75, 9.65, 9.01], [0.35, 1.37, 5.39], [1.57, 11.45, 4.44], [6.75, 7.03, 10.88], [0.82, 5.36, 7.55], [6.34, 5.2, 5.32], [6.26, 2.97, 0.94], [4.91, 6.74, 3.36], [0.4, 7.86, 7.36], [1.97, 11.71, 1.7], [9.67, 10.54, 7.92], [4.12, 1.34, 1.07], [10.13, 8.51, 3.52], [11.67, 11.46, 9.62], [8.38, 3.01, 10.79], [0.78, 4.3, 10.67], [2.97, 4.69, 9.25], [5.92, 2.65, 5.99], [4.99, 7.52, 5.83], [1.5, 7.1, 9.97], [10.02, 6.16, 2.08], [7.26, 5.27, 2.87], [9.31, 7.35, 11.45], [0.05, 10.14, 2.56], [0.52, 7.33, 2.49], [3.23, 3.74, 0.65], [10.96, 1.03, 7.4], [3.63, 9.02, 10.79], [0.07, 10.44, 7.04], [1.42, 4.06, 5.02], [4.2, 2.47, 7.88], [9.25, 0.9, 9.29], [2.57, 5.45, 3.02], [7.74, 6.81, 6.94], [6.69, 10.94, 1.47], [7.57, 7.64, 4.36], [5.74, 9.61, 3.69], [11.78, 0.9, 2.61], [9.3, 5.55, 4.7], [8.78, 8.28, 8.87], [10.81, 11.04, 4.87], [8.06, 3.15, 4.44]], "Zr": [[5.51, 8.55, 8.48], [8.32, 3.67, 7.28], [3.23, 2.1, 10.3], [1.99, 0.22, 7.83], [5.65, 5.32, 8.08], [3.01, 9.69, 6.31], [2.04, 2.15, 3.0], [5.66, 3.97, 10.61], [6.57, 1.6, 8.7], [3.25, 1.64, 5.47], [0.27, 4.33, 1.59], [10.63, 1.53, 11.88], [9.16, 3.01, 1.86], [8.2, 0.52, 6.43], [9.49, 11.41, 2.07], [6.72, 0.93, 3.35], [5.42, 11.71, 6.26], [2.55, 6.5, 0.5], [2.39, 11.68, 10.97], [2.9, 8.93, 3.07], [4.76, 3.54, 3.4], [7.74, 8.2, 1.62], [9.05, 10.59, 11.16], [5.67, 0.19, 11.08]]}}, "density": {"method": "The volume that VASP's r²SCAN gave after the learned potential's quench.", "known_error": "Against 31 measured amorphous metals it was 3% high on average, and its root-mean-square error in a change was 9%.", "g_per_cm3": 15.0}, "resistivity": {"method": "Calculated by the Kubo–Greenwood formula, in r²SCAN without spin, by our plane-wave PAW DFT code, at 500 eV on a shifted 3×3×3 mesh. The formula's delta function is broadened to a half-width of 0.1 eV at 1/e of its height. The conductivity is averaged over the axes. The structure is VASP's relaxed one, with no thermal motion, so the temperature enters only by the Fermi function. Spin–orbit coupling, localisation beyond the cell, and a real sample's impurities, voids and surfaces are left out.", "known_error": "It narrowly missed our bar on 93 measured amorphous metals with under 40% of Mn, Fe and Co. It was about 10% low on average, and the root-mean-square error of the logarithm was 26% (32% among films), against 53% for one constant. By a split made afterwards, the 71 that are based on transition metals give 21% against 28%, with 83% of clearly different pairs in the right order, where our bar is 85%. All ten that measure over 300 µΩ cm came out at 0.4 to 0.7 of that. Only one of the 93 held nitrogen, and none was a boride or phosphide of an early transition metal.", "cautions": ["Some of these results are doubtful; see the notes after them."], "at_300_k_microohm_cm": 147.0, "at_other_broadenings_microohm_cm": {"0.05 eV": 143.0, "0.2 eV": 145.0, "0.4 eV": 136.0}, "notes_on_the_results": {"cautions": ["In this cell, Bragg reflections are stronger than in most of our glasses, and such partial order can lower the resistivity.", "In this cell, the program found no broadening at which the conductivity is level at 300 K.", "Among the checked alloys that were calculated at 100 to 200 µΩ cm, one constant did as well as this method (22%), so a small difference from another such alloy may not be real."]}}, "density_of_states": {"method": "Our sums over the same levels, in r²SCAN without spin, by our plane-wave PAW DFT code, each broadened by exp(−x²/s²) with s = 0.15 eV, and counting both spins.", "known_error": "It wasn't checked against measurements. A measured Sommerfeld coefficient is larger than the bare one, by the electrons' coupling to vibrations and spins.", "at_the_fermi_level_per_ev_and_atom": 0.77}, "run_times": ["r²SCAN ground state and Kubo–Greenwood sums in our DFT code (100 atoms): 393 s on 16 vCPUs (AMD EPYC)."]}